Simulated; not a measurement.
{"formula": "CsLiSrBr4", "space_group": "P2_1/m", "property": "Bader charges", "method": {"name": "r²SCAN+rVV10, with Bader's analysis of the density", "program": "our DFT code", "known_error": "In our tests on over 100 crystals, our DFT code's and VASP's mean charges of an element differed by 0.01 e in the median, and by about 0.3 e at most, in perchlorates, where our DFT code's match a calculation with all the electrons."}, "notes": ["A Bader charge is not an oxidation state: in a salt it's usually smaller, and in an alloy it also counts how the atoms share the space.", "Our own script averages the atoms' charges, and gives any maximum of the density on a bond between two like atoms of a non-metal or metalloid to those atoms.", "The remaining notes are on the crystal's structure and ground state.", "The gap of a halide in r²SCAN+rVV10 is typically 25 to 35% too narrow, by our tests."], "values": {"mean_charges_e": {"Cs": 0.86, "Li": 0.88, "Sr": 1.6, "Br": -0.84}, "mean_basin_volumes_Å3": {"Cs": 39.8, "Li": 3.5, "Sr": 19.9, "Br": 41.9}}, "structure": {"cell": {"a": 6.969, "b": 7.304, "c": 9.746, "beta": 110.77}, "sites": [["Cs", "2e", 0.2485, 0.25, 0.4399], ["Li", "2e", 0.7124, 0.25, 0.816], ["Sr", "2e", 0.2728, 0.25, 0.948], ["Br", "2e", 0.9052, 0.25, 0.6503], ["Br", "2e", 0.9334, 0.25, 0.0738], ["Br", "4f", 0.4719, 0.5072, 0.785]], "relaxed_in": "r²SCAN+rVV10", "starting_structure": "a calculated one from the Alexandria database"}, "ground_state": {"method": "r²SCAN+rVV10", "program": "our DFT code", "energy_above_hull_meV_per_atom": 25, "magnetic_order": "none"}, "run_times": {"this_property": ["Our DFT code, r²SCAN+rVV10 single point with Bader charges (14 atoms, 90 k-points): 19 s on 16 vCPUs (Intel Xeon)."]}}